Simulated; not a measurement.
{"formula": "La4Bi2AsP", "space_group": "P2/m", "property": "relaxed structure and formation energy", "method": {"name": "r²SCAN+rVV10", "program": "dft"}, "notes": ["A learned potential took the relaxation's first steps, and DFT finished it. No distortion of lower symmetry was looked for, except any that an order of spins or orbitals brings, so the crystal may be unstable against one.", "The hull is built from a list of measured and predicted phases of these elements, in the same method. Most of those were relaxed by a learned potential and then loosely by DFT, which in a few left the potential's cell as it was.", "Without spin–orbit coupling, which lowers free atoms of Tl, Pb, Bi and Po, the cohesive energy is too high.", "A label such as La1 counts that element's sites, in the structure's order.", "Our list of phases has no other structure of this formula, so none was compared."], "values": {"formation_energy_eV_per_atom": -1.533, "energy_above_hull_meV_per_atom": 33, "cohesive_energy_eV_per_atom": 5.11, "band_gap_eV": 0.0, "states_at_fermi_level_per_eV_per_atom": null, "unenhanced_sommerfeld_coefficient_mJ_per_K2_per_mol_of_atoms": null, "density_g_per_cm3": 6.96, "volume_Å3_per_atom": 32.19, "magnetic_order": "none", "formation_energy_with_spin_orbit_eV_per_atom": -1.535, "band_gap_with_spin_orbit_eV": 0.0, "states_at_fermi_level_with_spin_orbit_per_eV_per_atom": 0.15, "dimensions_of_bonding": 3, "is_polar": false, "nearest_neighbours_Å": {"La–P": 3.08, "La–As": 3.1, "La–Bi": 3.27}, "neighbours": {"La1": "1 P at 3.08 Å, 2 As at 3.10 Å and 3 Bi (2 at 3.27 and 1 at 3.29 Å)", "La2": "2 P at 3.08 Å, 1 As at 3.10 Å and 3 Bi (1 at 3.27 and 2 at 3.29 Å)", "Bi1": "6 La at 3.29 Å [octahedron, angles 86 to 94°]", "Bi2": "6 La at 3.27 Å [octahedron, angles 86 to 94°]", "As": "6 La at 3.10 Å [AsLa₆ octahedron, angles 87 to 93°]", "P": "6 La at 3.08 Å [PLa₆ octahedron, angles 87 to 93°]"}, "lowest_mixture_of_other_formulas": [{"formula": "LaBi", "space_group": "Fm-3m", "share_of_atoms": 0.5, "formation_energy_eV_per_atom": -1.305, "structure_is_from": "the Materials Project"}, {"formula": "LaAs", "space_group": "Fm-3m", "share_of_atoms": 0.25, "formation_energy_eV_per_atom": -1.834, "structure_is_from": "the Materials Project"}, {"formula": "LaP", "space_group": "Fm-3m", "share_of_atoms": 0.25, "formation_energy_eV_per_atom": -1.819, "structure_is_from": "the Materials Project"}], "energy_above_that_mixture_meV_per_atom": 33}, "structure": {"cell": {"a": 7.76, "b": 4.477, "c": 7.85, "beta": 109.23}, "sites": [["La", "2m", 0.2456, 0, 0.7292], ["La", "2n", 0.2601, 0.5, 0.2725], ["Bi", "1a", 0, 0, 0], ["Bi", "1e", 0.5, 0.5, 0], ["As", "1f", 0, 0.5, 0.5], ["P", "1g", 0.5, 0, 0.5]], "relaxed_in": "r²SCAN+rVV10", "before_relaxation": {"source": "a calculated one from the Alexandria database", "space_group": "P2/m", "cell": {"a": 7.768, "b": 4.487, "c": 7.891, "beta": 109.14}, "sites": [["La", "2m", 0.2458, 0, 0.7274], ["La", "2n", 0.2611, 0.5, 0.2745], ["Bi", "1a", 0, 0, 0], ["Bi", "1e", 0.5, 0.5, 0], ["As", "1f", 0, 0.5, 0.5], ["P", "1g", 0.5, 0, 0.5]]}}, "notes_on_the_results": {"notes": ["The values with spin–orbit coupling rest on a further run, with no atom moved. All the others leave it out. The coupling's change in the states at the Fermi level is only rough, above all near a band's edge, since its tetrahedra aren't corrected for the bands' curvature.", "Through its 2 As and 1 P, La1 shares edges with 3 La, and corners with 9 La (La–P/As–La 92 to 180°). Through its 1 As and 2 P, La2 shares edges with 3 La, and corners with 9 La (La–P/As–La 92 to 180°). That count leaves out Bi.", "The formation energy is relative to double hcp La, rhombohedral Bi, grey As and black P (measured enthalpies usually start from red P or else from white P, which lies higher).", "No lower state came from starting with parallel spins.", "It has no gap, as the valence and conduction bands overlap, by at least 0.38 eV.", "With spin–orbit coupling it has no gap, as the valence and conduction bands overlap by at least 0.38 eV. Without it there is none, as they overlap by at least 0.38 eV. The two overlaps come from different k-points, so a change in them needn't all be the coupling's.", "No value is given for the states at the Fermi level or the Sommerfeld coefficient, since the k-mesh may be too coarse for them."], "on_the_method": {"known_error": "On compounds with a large volume per atom in our tests, it missed measured formation enthalpies by 0.06 eV per atom and volumes by 1.7% on average. Its competing phases and elements may have used any of our builds. Put on one zero, their energies agreed within 0.13 meV per atom in nine of ten, but about one magnetic run in fifty ended in another state."}}, "run_times": {"relaxation_and_ground_state": ["The learned potential PET-MAD, first guess at the structure, which DFT may not use (8 atoms): 24 s on 4 vCPUs (Intel Xeon).", "r²SCAN+rVV10 single point, 2 runs (8 atoms): 10 s (120 k-points, light settings) and 16 s (36 k-points, spin-polarised) on 4 vCPUs (AMD EPYC).", "r²SCAN+rVV10 single point, 3 runs (8 atoms): from 8 s (120 k-points, spin-polarised, light settings) to 13 s (336 k-points) on 16 vCPUs (AMD EPYC), summing to 31 s.", "r²SCAN+rVV10 relaxation (8 atoms, 144 k-points, 5 steps): 12 s on 16 vCPUs (AMD EPYC).", "r²SCAN+rVV10 single point with band energies, 3 runs (8 atoms, 168 k-points): from 8 s (bands at 17 k-points) to 14 s (bands at 265 k-points) on 16 vCPUs (AMD EPYC), summing to 32 s.", "r²SCAN+rVV10 single point with density of states (8 atoms, 80 k-points, 640-point k-mesh for the density of states): 11 s on 16 vCPUs (AMD EPYC).", "r²SCAN+rVV10+SOC single point with density of states (8 atoms, 80 k-points, 640-point k-mesh for the density of states): 39 s on 16 vCPUs (AMD EPYC).", "r²SCAN+rVV10+SOC single point with band energies (8 atoms, 80 k-points, bands at 13 k-points): 16 s on 16 vCPUs (AMD EPYC).", "Together these used 41 vCPU-minutes."]}}